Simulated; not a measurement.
{"material": "amorphous SiO₂/largely crystalline HfO₂ with an oxide layer of 50% Al and 50% Mg, at 3.6×10¹⁴ cations/cm²", "family": "thinner and thicker dipole layers between amorphous silica and largely crystalline hafnia", "design": {"dopant": "Mg", "codopant": "Al", "share": 50, "cations": 4}, "added_cations_1e14_per_cm2": {"Al": 1.81, "Mg": 1.81}, "method": "Learned potentials made this structure. NEP89 quenched the two films, and PET-MAD relaxed them, and then, with every mass set to 25 u, melted the middle of the stack at 5000 K, held it at 3200 K for 4.5 ps, cooled it to 1400 K in 9 ps and then to 100 K, and relaxed it. r²SCAN at 500 eV (PAW, Γ point, dipole correction) then relaxed it for up to 12 steps, towards 0.12 eV/Å. Atoms tagged 0 stayed where the potentials put them, and those tagged 2 moved as one body. The undoped stacks' and crystalline oxides' values were calculated beforehand in the DFT code, with the same PAW files. A threshold shift is the vacuum step of a blank, which is the same stack with a layer of HfO₂, less this stack's. The blank's layer has as many cations as this one. What HSE06 adds to the blank is taken from a blank with eight. No cell was tested for whether bonds still join the silica to the hafnia.", "check_against_measurements": "At this dose the method failed its check. With La, Al and Y, mean shifts from the blank were 0.165 V off, where predicting no shift gives 0.166, though the three came out in the measured order. From the stack with no layer, which wasn't the check's zero, they were 0.05 V off. The measured values were interpolated or scaled from other doses, and the other elements and quantities are unchecked at this one. Measured with Al alone, in other stacks: +40 mV for each 10¹⁴/cm² (Suarez-Segovia et al., IEEE Electron Device Letters), and +0.12 V for 0.56 nm of its oxide (Zheng et al., IEEE Transactions on Electron Devices, 2022). Measured with Mg alone, in other stacks: −0.2 V (Ritzenthaler et al., ICICDT 2015) and −0.5 V (Sato et al., VLSI Symposium 2008), both at unknown doses.", "limits": "There is no silicon channel, gate metal or fixed charge, and the layer was put at the interface by hand. The potentials have no explicit long-range electrostatics. PET-MAD's energies favour large dipoles more than r²SCAN's do, so it probably exaggerates differences between layers. The slab's free faces can set its gap. The melt's height is fixed by an assumed volume for each oxide, which the added thickness mostly repeats.", "note": "This is one small glass. Its step scatters from glass to glass by 0.6 to 1.2 V, depending on the layer, so only the mean of many is a prediction. A state's shares are as the DFT code divides it among the atoms, and another division would give other shares.", "zero_of_the_shifts": "The blank only adds HfO₂ to HfO₂, which should shift nothing, yet its vacuum step lies 0.21 ± 0.05 V from that of the stack with no layer, for an unknown cause. So the zero of these shifts is unsure by about that much, and those from the blank were mostly more negative than the measured ones. This layer's mean shift is negative from the blank and positive from the stack with no layer, so the calculation doesn't show which way it moves a threshold.", "threshold_shift_of_all_cells_V": {"mean": -0.054, "standard_error": 0.075, "cells": 126, "mean_from_the_stack_with_no_layer": 0.156}, "r2SCAN": {"vacuum_step_hafnia_less_silica_eV": -1.446, "slab_gap_eV": 4.181, "highest_filled_state_shares": {"O": 0.95, "Si": 0.04, "Hf": 0.0, "Al": 0.0, "Mg": 0.01}, "lowest_empty_state_shares": {"O": 0.5, "Si": 0.04, "Hf": 0.42, "Al": 0.01, "Mg": 0.04}, "threshold_shift_V": 0.217, "largest_force_left_eV_per_angstrom": 0.083, "dopants": {"Al": {"effective_coordination_number": 4.42, "oxygen_bond_angstrom": 1.801, "share_of_its_oxygens_on_Si": 0.33, "share_of_its_oxygens_on_Hf": 0.67}, "Mg": {"effective_coordination_number": 3.75, "oxygen_bond_angstrom": 2.021, "share_of_its_oxygens_on_Si": 0.62, "share_of_its_oxygens_on_Hf": 0.88}}, "Si_O_Si_bridges": 43, "oxygens_on_one_Si": 10, "O_O_bonds": 0}, "structure_from_the_learned_potentials": {"cell_angstrom": [10.5, 10.5, 27.0], "elements": "O Si Si O O O Si O O O O Si O Si Si O Si Si O O O Si Si O O O O O O O O O Si O O O Si Si O O O Si O O O O Si O Si O Si O O O O Si O O Si Si O O Si Si O O Si O Si O O O Hf O O Hf O O Hf O O O Hf Hf Hf O O Hf O O Hf O O Hf O O O Hf O O O O O O Hf Hf O O O O O O O O O O O Hf Hf O O O O O O Hf Hf O O Hf O O Hf Hf Hf O O O O Hf O Hf Hf Hf Al O Mg O O O Mg Al O", "tags": "110111100111101011111011101101111001010000000011000001100111110010010000122122112221122122111222111111122111211212221221112122122211222221111221111111111", "positions_angstrom": [[1.687, 2.612, 9.294], [1.685, 7.989, 9.163], [0.545, 3.571, 8.619], [1.032, 2.564, 11.751], [0.013, 4.601, 9.768], [8.818, 2.982, 12.252], [5.304, 3.064, 10.748], [4.433, 6.752, 5.032], [5.133, 9.379, 5.528], [9.881, 0.625, 12.514], [4.874, 5.578, 9.24], [10.039, 6.07, 10.282], [10.472, 6.711, 14.37], [8.955, 9.348, 6.669], [2.601, 10.295, 15.009], [5.259, 4.156, 5.088], [0.308, 7.156, 12.841], [9.075, 9.727, 12.179], [1.866, 7.068, 12.532], [5.152, 1.856, 9.717], [7.189, 4.605, 13.63], [8.358, 6.497, 7.922], [3.597, 9.869, 10.836], [6.053, 2.741, 12.164], [3.683, 3.359, 11.044], [4.256, 7.725, 7.469], [8.65, 6.382, 9.508], [9.945, 6.059, 11.914], [6.817, 6.023, 7.846], [7.655, 9.704, 12.892], [10.071, 8.556, 12.638], [5.0, 9.854, 10.018], [5.787, 0.486, 9.21], [9.848, 2.943, 7.645], [9.446, 10.3, 7.883], [5.717, 8.118, 16.634], [4.066, 5.213, 5.466], [2.364, 2.358, 10.774], [5.896, 3.523, 7.498], [5.955, 1.586, 5.573], [10.474, 4.151, 5.355], [6.244, 3.152, 5.952], [1.408, 8.662, 7.706], [2.59, 8.597, 5.465], [10.284, 9.016, 5.743], [8.441, 7.936, 7.242], [7.388, 3.041, 13.076], [9.689, 1.582, 10.065], [6.064, 0.06, 6.186], [7.864, 3.404, 5.766], [1.165, 8.214, 6.172], [2.559, 4.74, 5.018], [1.379, 4.453, 7.522], [7.376, 0.603, 9.317], [2.948, 0.862, 11.019], [1.242, 4.994, 5.97], [0.971, 6.608, 6.001], [2.534, 6.618, 9.058], [9.997, 1.974, 11.649], [8.946, 0.26, 9.397], [4.038, 9.078, 12.145], [6.455, 4.002, 9.998], [9.262, 3.897, 6.43], [3.867, 6.323, 8.259], [2.418, 9.089, 10.043], [5.434, 0.229, 7.686], [4.122, 8.143, 5.871], [0.375, 7.396, 9.882], [6.134, 4.733, 8.56], [9.126, 5.378, 7.072], [7.634, 10.082, 6.029], [3.843, 5.244, 7.065], [3.748, 2.149, 16.505], [5.594, 7.517, 20.165], [5.593, 10.24, 19.971], [0.254, 2.066, 16.77], [9.094, 7.516, 20.163], [7.346, 5.03, 21.926], [0.164, 7.097, 16.455], [7.274, 6.876, 15.058], [9.096, 10.24, 19.972], [0.343, 2.589, 21.976], [9.094, 3.737, 21.553], [9.044, 4.588, 17.888], [7.404, 1.946, 16.556], [3.843, 5.031, 21.926], [9.092, 2.266, 20.163], [3.879, 7.335, 16.705], [3.843, 7.839, 21.978], [7.343, 2.589, 21.982], [9.164, 9.815, 17.864], [7.309, 3.5, 18.05], [9.112, 3.144, 16.304], [9.095, 8.986, 21.555], [0.344, 7.838, 21.978], [0.345, 10.281, 21.929], [1.639, 0.604, 16.105], [2.059, 4.736, 17.852], [9.287, 5.657, 16.267], [7.319, 0.847, 18.33], [7.279, 6.076, 18.086], [2.905, 9.054, 16.072], [0.287, 6.084, 18.293], [0.343, 5.031, 21.926], [2.094, 3.736, 21.553], [5.749, 5.994, 14.406], [3.769, 3.58, 18.093], [3.804, 0.868, 14.87], [7.344, 10.279, 21.929], [3.84, 8.757, 18.278], [6.243, 0.238, 16.11], [9.096, 4.99, 19.969], [3.833, 0.845, 18.042], [2.095, 10.239, 19.972], [5.594, 4.991, 19.97], [5.594, 2.266, 20.166], [7.411, 8.794, 18.272], [5.594, 3.737, 21.553], [7.343, 6.402, 20.453], [2.087, 6.246, 16.42], [2.005, 3.21, 16.291], [0.42, 0.806, 18.36], [2.094, 2.265, 20.164], [2.04, 9.505, 13.779], [3.844, 2.59, 21.979], [3.844, 1.15, 20.454], [5.558, 4.545, 17.882], [7.344, 7.838, 21.98], [2.093, 4.99, 19.97], [2.094, 8.986, 21.554], [5.549, 2.961, 16.354], [3.872, 6.081, 18.334], [0.343, 6.401, 20.452], [5.595, 8.987, 21.555], [0.342, 1.15, 20.453], [2.093, 7.517, 20.162], [3.844, 10.28, 21.93], [8.974, 8.267, 16.502], [0.337, 3.542, 18.175], [2.177, 9.911, 17.913], [5.046, 5.519, 16.128], [7.343, 1.151, 20.455], [3.843, 6.402, 20.452], [5.727, 9.818, 17.86], [3.042, 8.15, 13.186], [9.168, 0.672, 16.417], [8.773, 5.704, 14.378], [4.203, 7.24, 14.237], [7.324, 1.996, 14.314], [9.063, 9.608, 10.525], [6.618, 0.127, 14.164], [7.395, 7.485, 16.895], [0.558, 8.761, 17.723]]}, "structure_after_r2SCAN": {"cell_angstrom": [10.5, 10.5, 27.0], "elements": "O Si Si O O O Si O O O O Si O Si Si O Si Si O O O Si Si O O O O O O O O O Si O O O Si Si O O O Si O O O O Si O Si O Si O O O O Si O O Si Si O O Si Si O O Si O Si O O O Hf O O Hf O O Hf O O O Hf Hf Hf O O Hf O O Hf O O Hf O O O Hf O O O O O O Hf Hf O O O O O O O O O O O Hf Hf O O O O O O Hf Hf O O Hf O O Hf Hf Hf O O O O Hf O Hf Hf Hf Al O Mg O O O Mg Al O", "tags": "110111100111101011111011101101111001010000000011000001100111110010010000122122112221122122111222111111122111211212221221112122122211222221111221111111111", "positions_angstrom": [[1.702, 2.623, 9.3], [1.682, 7.978, 9.156], [0.545, 3.571, 8.619], [1.068, 2.502, 11.757], [0.009, 4.589, 9.765], [8.878, 2.881, 12.188], [5.321, 3.017, 10.721], [4.433, 6.752, 5.032], [5.133, 9.379, 5.528], [9.921, 0.53, 12.492], [4.88, 5.59, 9.244], [10.027, 6.055, 10.255], [10.7, 6.577, 14.252], [8.955, 9.348, 6.669], [2.912, 10.052, 14.86], [5.259, 4.156, 5.088], [0.354, 7.139, 12.744], [9.027, 9.676, 12.171], [1.876, 7.049, 12.272], [5.134, 1.862, 9.643], [7.291, 4.435, 13.511], [8.358, 6.497, 7.922], [3.618, 9.846, 10.821], [6.102, 2.574, 12.086], [3.713, 3.331, 11.06], [4.256, 7.725, 7.469], [8.629, 6.366, 9.508], [9.93, 6.025, 11.885], [6.817, 6.023, 7.846], [7.578, 9.725, 12.809], [9.987, 8.478, 12.669], [5.028, 9.852, 10.016], [5.801, 0.484, 9.201], [9.848, 2.943, 7.645], [9.446, 10.3, 7.883], [5.934, 7.818, 16.478], [4.066, 5.213, 5.466], [2.392, 2.335, 10.766], [5.896, 3.523, 7.498], [5.955, 1.586, 5.573], [10.474, 4.151, 5.355], [6.244, 3.152, 5.952], [1.408, 8.662, 7.706], [2.59, 8.597, 5.465], [10.284, 9.016, 5.743], [8.441, 7.936, 7.242], [7.446, 2.873, 12.992], [9.753, 1.509, 10.042], [6.064, 0.06, 6.186], [7.864, 3.404, 5.766], [1.165, 8.214, 6.172], [2.559, 4.74, 5.018], [1.379, 4.453, 7.522], [7.388, 0.612, 9.335], [2.977, 0.84, 11.008], [1.242, 4.994, 5.97], [0.971, 6.608, 6.001], [2.525, 6.605, 9.044], [10.055, 1.873, 11.624], [8.951, 0.219, 9.399], [4.079, 9.05, 12.125], [6.451, 4.0, 10.003], [9.262, 3.897, 6.43], [3.867, 6.323, 8.259], [2.435, 9.072, 10.032], [5.434, 0.229, 7.686], [4.122, 8.143, 5.871], [0.354, 7.384, 9.845], [6.134, 4.733, 8.56], [9.126, 5.378, 7.072], [7.634, 10.082, 6.029], [3.843, 5.244, 7.065], [3.985, 1.864, 16.384], [5.839, 7.175, 19.991], [5.837, 9.898, 19.797], [0.5, 1.778, 16.591], [9.338, 7.174, 19.989], [7.59, 4.688, 21.752], [0.394, 6.813, 16.307], [7.507, 6.667, 14.892], [9.341, 9.898, 19.798], [0.588, 2.248, 21.802], [9.338, 3.395, 21.379], [9.278, 4.282, 17.69], [7.634, 1.647, 16.388], [4.087, 4.689, 21.752], [9.336, 1.924, 19.989], [4.096, 7.045, 16.56], [4.087, 7.497, 21.804], [7.588, 2.247, 21.808], [9.39, 9.524, 17.684], [7.545, 3.192, 17.87], [9.35, 2.836, 16.129], [9.34, 8.644, 21.381], [0.589, 7.497, 21.804], [0.589, 9.939, 21.755], [2.029, 0.401, 15.983], [2.294, 4.435, 17.668], [9.539, 5.343, 16.059], [7.582, 0.524, 18.157], [7.518, 5.766, 17.893], [3.34, 8.88, 15.935], [0.516, 5.765, 18.124], [0.587, 4.689, 21.752], [2.339, 3.394, 21.379], [5.942, 5.856, 14.225], [4.001, 3.263, 17.931], [4.134, 0.591, 14.592], [7.588, 9.937, 21.754], [4.04, 8.409, 18.165], [6.366, 0.007, 15.991], [9.34, 4.648, 19.795], [4.097, 0.544, 17.924], [2.339, 9.897, 19.797], [5.839, 4.649, 19.796], [5.839, 1.924, 19.992], [7.632, 8.494, 18.098], [5.839, 3.395, 21.379], [7.588, 6.06, 20.279], [2.322, 5.971, 16.261], [2.259, 2.952, 16.123], [0.663, 0.501, 18.176], [2.339, 1.923, 19.99], [2.114, 9.228, 13.787], [4.088, 2.248, 21.805], [4.088, 0.808, 20.28], [5.797, 4.255, 17.685], [7.589, 7.496, 21.806], [2.337, 4.648, 19.796], [2.338, 8.644, 21.38], [5.762, 2.697, 16.209], [4.119, 5.747, 18.161], [0.587, 6.059, 20.278], [5.839, 8.645, 21.381], [0.587, 0.809, 20.279], [2.338, 7.175, 19.988], [4.088, 9.938, 21.756], [9.208, 7.955, 16.379], [0.574, 3.228, 17.996], [2.442, 9.624, 17.753], [5.281, 5.275, 15.933], [7.587, 0.809, 20.281], [4.088, 6.06, 20.278], [5.937, 9.509, 17.698], [3.133, 7.949, 13.051], [9.415, 0.371, 16.235], [8.987, 5.51, 14.18], [4.315, 7.016, 14.049], [7.38, 1.816, 14.205], [9.052, 9.554, 10.511], [6.308, 0.074, 13.988], [7.615, 7.202, 16.729], [0.835, 8.484, 17.498]]}, "run_times": ["melt and quench of 2 cells with the learned potential PET-MAD, 64 runs (153 atoms): 1,910 to 5,342 s each on 4 vCPUs (AMD EPYC, Intel Xeon).", "r²SCAN relaxation, 128 runs (153 atoms): 105 to 599 s each on 16 vCPUs (AMD EPYC, Intel Xeon).", "HSE06 single point, 3 runs (153 atoms): 315 to 392 s each on 16 vCPUs (AMD EPYC)."]}